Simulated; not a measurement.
{"formula": "SrBi2Se4", "space_group": "R-3m", "property": "effective masses", "method": {"name": "r²SCAN+rVV10 without spin–orbit coupling or phonons, as the bare bands' conductivity masses, averaged over each edge's carriers at 300 K", "program": "The DFT code and BoltzTraP2 26.3.1", "known_error": "In our tests on two lead chalcogenides, of whose gaps spin–orbit coupling takes much, masses without it were about four times the measured ones or more."}, "notes": ["A carrier's mass is the harmonic mean over directions.", "The distance to the next band is the least at one k-point, among the states within 0.1 eV of the edge.", "The remaining notes are on the crystal's structure and ground state.", "The ground state's two gaps alone don't show whether spin–orbit coupling has inverted the bands.", "Without spin–orbit coupling, the gap in r²SCAN+rVV10 of a compound of Pb, Bi or Po can be far wider than the real one, as it is in PbTe and Bi₂Te₃.", "With spin–orbit coupling a gap in r²SCAN+rVV10 is usually too narrow, unless the bands are inverted, so it needn't be nearer the real one than the gap without."], "caution": "Some of these results are doubtful; see the notes after them.", "structure": {"cell": {"a": 4.225, "c": 40.089}, "sites": [["Sr", "3a", 0, 0, 0], ["Bi", "6c", 0, 0, 0.4279], ["Se", "6c", 0, 0, 0.132], ["Se", "6c", 0, 0, 0.287]], "relaxed_in": "r²SCAN+rVV10", "starting_structure": "a calculated one, made by putting other elements into a structure from the Materials Project or the Crystallography Open Database and relaxing it with the learned potential PET-OMat"}, "values": {"electron_mass_mₑ": 0.24, "electron_masses_by_direction_mₑ": {"in the ab plane": 0.17, "along c": 1.2}, "electron_density_of_states_mass_mₑ": 0.29, "effective_density_of_conduction_states_at_300_K_per_cm3": 4e+18, "conduction_bottom_at": "Γ", "distance_to_the_next_conduction_band_eV": 0.32, "hole_mass_mₑ": 0.72, "hole_masses_by_direction_mₑ": {"in the ab plane": 0.52, "along c": 3.2}, "hole_density_of_states_mass_mₑ": 0.71, "effective_density_of_valence_states_at_300_K_per_cm3": 1.5e+19, "valence_top_at": "Γ", "distance_to_the_next_valence_band_eV": 0.81}, "ground_state": {"method": "r²SCAN+rVV10", "program": "dft", "energy_above_hull_meV_per_atom": 37, "magnetic_order": "none"}, "notes_on_the_results": {"notes": ["Spin–orbit coupling, which is left out, takes much of HSE06's gap, so the real masses may be far from these, and even several times lighter.", "Spin–orbit coupling may invert these bands, which would make these masses false."]}, "run_times": {"this_property": ["r²SCAN+rVV10 single point with band energies, 3 runs (7 atoms, 128 k-points): from 13 s (bands at 30 k-points) to 20 s (bands at 89 k-points) on 4 vCPUs (AMD EPYC), summing to 47 s.", "r²SCAN+rVV10 single point with band energies, 3 runs (7 atoms, 128 k-points): from 7 s (bands at 139 k-points) to 8 s (bands at 320 k-points) on 16 vCPUs (AMD EPYC), summing to 23 s.", "BoltzTraP2, band interpolation and Boltzmann transport (7 atoms, 3 bands, 292 irreducible k-points): 9 s on 4 vCPUs (AMD EPYC).", "Together these used 9.9 vCPU-minutes."]}}